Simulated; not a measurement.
{"material": "amorphous Hf₈₁Y₁₂Ti₇ oxide", "family": "amorphous high-κ oxides", "design": {"base": "Hf", "second": "Y", "second_percent": 12, "third": "Ti", "third_percent": 7, "fourth": null, "fourth_percent": 0, "nitrogen": 0}, "nominal_atomic_percent": {"Hf": 27.55, "O": 65.99, "Ti": 2.38, "Y": 4.08}, "method": "One cell of this glass, which learned potentials quenched from the melt and DFT then relaxed. One cell's values scatter about the glass's. Springs kept the hot anions from pairing. So fast a quench leaves more disorder than a real glass has, and the composition may really crystallise or unmix. VASP then calculated the cells in r²SCAN+rVV10 at one k-point, without spin. A cell counts as relaxed if no force is over 0.15 eV/Å. A learned potential proposes how the ions follow a strain or a field, and directions in which it slides are pinned. That can leave one cell's modulus a fifth too high. The moduli are Voigt's averages, an upper bound. Neighbours are counted within 1.32 times the cation's usual distance to its three nearest anions, and their means are over the cations. The mean bond length averages each kind of bond's median. The formation energy is from the elements' crystals and molecules, whose runs had their own cutoff and k-meshes, with no correction. The electrons' responses are plain r²SCAN's. The spectrum is of independent electrons on a finer mesh, with the empty bands raised by HSE06's shift. Tauc's line is fitted where α is 30,000 to 200,000 per cm, and no gap is given where it ends well below the cells' lowest transitions. The index is at 633 nm, from ε∞ in a finite field, with that spectrum's dispersion.", "check_against_measurements": {"summary": "Against measurements on dense films and bulk glasses of oxides and oxynitrides, this method's mean error, and its root-mean-square error in a change, were: density 1% low and 5% (45 cases); Young's modulus 18% low and 21% (29 cases); index 1% high and 3% (34 cases); dielectric constant κ 3% low and 37% (76 cases); Tauc gap 13% low and 23% (31 cases, and 1 with no value). Over amorphous materials of all sorts, they were 1% high and 2% for 50 bond lengths, and 1% high and 13% for 53 coordination numbers. No formation energy or thermal conductivity was compared.", "properties": {"density": {"bar": "met", "least_change_taken_as_resolved": "12%"}, "Young's modulus": {"bar": "missed, with an error in a change of 21% (23% among films), against a bar of 11% and 64% for predicting no change", "least_change_taken_as_resolved": "26%"}, "refractive index": {"bar": "missed, with an error in a change of 4.1% among films, against a bar of 3.5% and 19% for predicting no change", "least_change_taken_as_resolved": "7%"}, "dielectric constant κ": {"bar": "missed, with an error in a change of 37% (45% among films), against a bar of 15% and 90% for predicting no change", "least_change_taken_as_resolved": "57%"}, "Tauc gap": {"bar": "missed, with an error in a change of 23%, against a bar of 9% and 39% for predicting no change", "least_change_taken_as_resolved": "26%"}, "mean bond length": {"bar": "missed, with an error in a change of 2.7% among films, against a bar of 2% and 22% for predicting no change", "least_change_taken_as_resolved": "4%"}, "mean coordination number": {"bar": "missed, with an error in a change of 13% (15% among films), against a bar of 10% and 69% for predicting no change", "least_change_taken_as_resolved": "17%"}}}, "atoms_in_the_cell": {"Hf": 28, "O": 66, "Ti": 2, "Y": 4}, "density_g_per_cm3": 8.522, "youngs_modulus_gpa": 120.178, "mean_coordination": 6.088, "mean_bond_length_angstrom": 2.108, "formation_energy_ev_per_atom": -3.719, "static_dielectric_constant": 17.046, "refractive_index": 2.076, "tauc_gap_ev": 4.873, "bulk_modulus_gpa": 96.188, "shear_modulus_gpa": 46.517, "electronic_dielectric_constant": 4.185, "hse06_gap_between_levels_at_gamma_ev": 4.746, "failures": [], "structure_from_the_learned_potential": {"cubic_cell_side_angstrom": 10.834, "positions_angstrom": {"Hf": [[10.582, 5.457, 6.153], [8.726, 4.139, 10.498], [3.807, 1.57, 6.633], [0.523, 5.83, 2.464], [9.414, 7.642, 8.73], [8.4, 9.305, 2.296], [6.17, 3.848, 1.619], [2.725, 7.417, 5.388], [5.742, 0.86, 4.198], [8.676, 8.558, 5.749], [0.986, 10.617, 6.337], [0.779, 5.445, 9.852], [5.472, 8.579, 3.166], [0.546, 2.199, 0.301], [0.536, 9.271, 10.758], [1.011, 3.046, 7.368], [9.495, 0.597, 8.899], [8.266, 2.798, 6.155], [0.763, 9.314, 3.408], [3.33, 7.166, 0.143], [5.906, 5.724, 5.226], [6.5, 0.229, 7.65], [8.312, 5.936, 3.307], [6.609, 0.78, 0.573], [0.821, 2.369, 4.068], [3.615, 5.337, 7.615], [8.66, 2.173, 2.868], [6.578, 7.366, 0.283]], "O": [[9.72, 2.67, 4.568], [10.071, 5.688, 4.205], [4.547, 2.365, 4.871], [4.473, 10.344, 3.175], [7.008, 9.761, 3.826], [10.348, 9.143, 1.614], [5.663, 2.627, 10.692], [2.893, 5.621, 9.631], [2.68, 10.807, 7.476], [6.96, 9.392, 0.771], [4.708, 7.594, 1.551], [9.854, 3.688, 7.099], [7.536, 7.575, 9.378], [1.392, 3.323, 9.57], [2.571, 1.598, 0.407], [10.199, 9.41, 6.854], [9.596, 5.708, 9.44], [5.648, 4.943, 3.366], [8.452, 0.894, 7.195], [3.439, 7.393, 7.265], [4.764, 7.624, 4.68], [9.609, 8.79, 3.967], [10.62, 1.978, 2.191], [9.559, 9.506, 9.647], [1.546, 7.369, 3.341], [7.995, 4.076, 2.792], [0.427, 7.576, 9.577], [0.956, 6.955, 5.968], [7.407, 7.085, 4.852], [4.67, 0.151, 0.642], [7.497, 4.506, 5.463], [9.173, 6.925, 6.858], [7.732, 3.744, 8.853], [1.432, 4.127, 2.964], [5.556, 5.873, 7.145], [5.328, 9.824, 8.769], [4.923, 4.299, 8.866], [0.186, 1.185, 7.674], [5.207, 0.12, 6.041], [1.882, 10.114, 1.893], [7.103, 5.335, 0.482], [0.562, 0.326, 10.202], [5.015, 7.156, 9.893], [7.371, 0.784, 9.515], [0.323, 0.237, 4.386], [8.25, 0.408, 1.902], [1.113, 5.159, 7.809], [2.053, 9.319, 5.072], [3.068, 3.35, 7.373], [3.644, 5.384, 5.394], [2.68, 1.79, 3.077], [7.251, 9.236, 6.952], [7.88, 2.674, 0.881], [7.221, 7.51, 2.342], [1.576, 6.345, 0.8], [1.018, 3.929, 5.486], [9.717, 2.28, 9.968], [9.547, 6.41, 1.831], [4.647, 1.515, 8.555], [4.152, 4.246, 1.41], [2.564, 8.882, 10.425], [5.938, 1.905, 2.401], [7.555, 1.589, 4.541], [6.369, 2.328, 7.045], [10.685, 4.267, 0.53], [1.868, 1.66, 5.806]], "Ti": [[3.24, 0.512, 1.918], [6.115, 2.985, 8.82]], "Y": [[3.525, 10.699, 9.534], [3.579, 3.939, 3.583], [5.676, 7.908, 7.928], [3.555, 3.427, 10.357]]}}, "structure_relaxed_by_dft": {"cubic_cell_side_angstrom": 10.822, "positions_angstrom": {"Hf": [[10.563, 5.444, 6.129], [8.73, 4.17, 10.523], [3.794, 1.571, 6.629], [0.497, 5.799, 2.429], [9.399, 7.649, 8.684], [8.401, 9.288, 2.288], [6.155, 3.841, 1.609], [2.72, 7.404, 5.355], [5.735, 0.844, 4.197], [8.644, 8.559, 5.715], [0.978, 10.601, 6.325], [0.778, 5.463, 9.828], [5.495, 8.552, 3.174], [0.552, 2.212, 0.318], [0.539, 9.245, 10.734], [1.0, 3.039, 7.377], [9.495, 0.618, 8.927], [8.265, 2.789, 6.147], [0.761, 9.286, 3.4], [3.331, 7.155, 0.155], [5.886, 5.71, 5.226], [6.506, 0.243, 7.662], [8.286, 5.917, 3.313], [6.61, 0.777, 0.581], [0.813, 2.371, 4.071], [3.585, 5.339, 7.607], [8.639, 2.164, 2.87], [6.557, 7.36, 0.277]], "O": [[9.707, 2.673, 4.574], [10.066, 5.665, 4.174], [4.54, 2.356, 4.87], [4.488, 10.316, 3.174], [7.026, 9.746, 3.849], [10.338, 9.117, 1.601], [5.65, 2.62, 10.677], [2.885, 5.62, 9.627], [2.68, 10.8, 7.473], [6.935, 9.389, 0.782], [4.703, 7.576, 1.565], [9.85, 3.679, 7.1], [7.534, 7.579, 9.382], [1.374, 3.328, 9.565], [2.564, 1.59, 0.407], [10.187, 9.381, 6.82], [9.589, 5.704, 9.416], [5.655, 4.935, 3.355], [8.46, 0.917, 7.203], [3.43, 7.383, 7.244], [4.766, 7.606, 4.69], [9.607, 8.753, 3.946], [10.594, 1.998, 2.196], [9.567, 9.496, 9.614], [1.543, 7.341, 3.338], [7.99, 4.061, 2.773], [0.426, 7.571, 9.517], [0.962, 6.926, 5.957], [7.373, 7.088, 4.84], [4.667, 0.163, 0.649], [7.516, 4.515, 5.434], [9.16, 6.915, 6.814], [7.724, 3.756, 8.887], [1.434, 4.109, 2.949], [5.55, 5.867, 7.143], [5.337, 9.821, 8.775], [4.915, 4.315, 8.856], [0.194, 1.169, 7.684], [5.218, 0.134, 6.053], [1.883, 10.076, 1.879], [7.08, 5.335, 0.488], [0.521, 0.337, 10.237], [4.999, 7.163, 9.867], [7.395, 0.766, 9.524], [0.315, 0.226, 4.374], [8.246, 0.402, 1.9], [1.122, 5.152, 7.79], [2.046, 9.303, 5.07], [3.062, 3.338, 7.395], [3.644, 5.362, 5.383], [2.676, 1.764, 3.083], [7.26, 9.244, 6.966], [7.857, 2.666, 0.876], [7.221, 7.508, 2.333], [1.532, 6.417, 0.782], [1.03, 3.917, 5.48], [9.712, 2.318, 9.982], [9.5, 6.372, 1.8], [4.654, 1.523, 8.546], [4.131, 4.257, 1.389], [2.564, 8.867, 10.399], [5.946, 1.902, 2.412], [7.548, 1.574, 4.553], [6.374, 2.348, 7.048], [10.706, 4.299, 0.564], [1.86, 1.651, 5.798]], "Ti": [[3.232, 0.496, 1.916], [6.11, 3.011, 8.815]], "Y": [[3.531, 10.68, 9.524], [3.573, 3.926, 3.574], [5.673, 7.906, 7.905], [3.547, 3.406, 10.32]]}}, "run_times": ["melt and quench on the learned potential PET-MAD-S 1.6 (with VASP's single points, to correct its pressure), 6 runs (97 to 100 atoms): 8,272 to 15,215 s each on 4 vCPUs (AMD EPYC).", "r²SCAN+rVV10 relaxation in VASP, 6 runs (97 to 100 atoms): 273 to 1,147 s each on 16 vCPUs (AMD EPYC, Intel Xeon).", "r²SCAN response to a field in VASP, 4 runs (100 atoms): 1,525 to 2,712 s each on 16 vCPUs (AMD EPYC).", "r²SCAN+rVV10 force constants in VASP, 4 runs (100 atoms): 681 to 1,197 s each on 16 vCPUs (AMD EPYC, Intel Xeon).", "r²SCAN+rVV10 elastic constants in VASP, 6 runs (97 to 100 atoms): 965 to 4,172 s each on 16 vCPUs (AMD EPYC, Intel Xeon).", "HSE06 levels in VASP, 4 runs (100 atoms): 257 to 417 s each on 16 vCPUs (AMD EPYC).", "r²SCAN optical spectrum in VASP, 4 runs (100 atoms): 504 to 1,034 s each on 16 vCPUs (AMD EPYC, Intel Xeon)."]}